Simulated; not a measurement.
{"formula": "C", "space_group": "Immm", "property": "spin–orbit splittings at the band edges", "method": {"name": "r²SCAN with spin–orbit coupling", "program": "dft", "known_error": "In our tests on 11 semiconductors with no atom heavier than tellurium, r²SCAN's split-off energies were typically 5% under the measured ones (in Carrier and Wei, arXiv:cond-mat/0403409), while its gaps are usually too narrow, and its spin splittings have had only one test against measurement (Sakano et al., arXiv:1205.3005)."}, "notes": ["The bands, and so the gap, were made self-consistent with spin–orbit coupling, with no atom moved.", "The crystal has an inversion, which with time reversal keeps every level twofold, so no band's spins are split.", "Coordinates of k are in the reciprocal axes of the conventional cell.", "The remaining notes are on the crystal's structure and ground state.", "The measured crystal that matches it was made under high pressure, and may be only metastable at normal pressure.", "A real form can lie above another if it is made at high pressure or temperature. DFT can also misrank two forms, as r²SCAN puts rutile above anatase, and hcp Co above bcc."], "caution": "The crystal's structure or ground state is in some doubt; see the notes after the results.", "structure": {"cell": {"a": 9.003, "b": 9.104, "c": 15.003}, "sites": [["C", "8l", 0, 0.0871, 0.053], ["C", "8m", 0.4229, 0, 0.2719], ["C", "8n", 0.4119, 0.412, 0], ["C", "16o", 0.0802, 0.2477, 0.1704], ["C", "16o", 0.1302, 0.1648, 0.0961], ["C", "16o", 0.1574, 0.3723, 0.1985], ["C", "16o", 0.166, 0.1597, 0.4222], ["C", "16o", 0.2133, 0.0807, 0.3491], ["C", "16o", 0.2477, 0.2855, 0.451]], "relaxed_in": "r²SCAN+rVV10", "starting_structure": "a measured one from the Crystallography Open Database"}, "values": {"r²SCAN_gap_without_the_coupling_eV": 0.91, "r²SCAN_gap_with_the_coupling_eV": 0.91, "valence_top_at": "zone-boundary point k = (0, 0, 1)", "conduction_bottom_at": "near k = (0.42, 0, 0)", "valence_spin_splitting_meV": 0, "valence_spin_splitting_coefficient_α_eV_Å": 0, "conduction_spin_splitting_meV": 0, "conduction_spin_splitting_coefficient_α_eV_Å": 0}, "measured": ["Measured on C (diamond, Fd-3m): band gap 5.4 eV (0 K).", "Measured on C (phase not stated): band gap 5.5 eV (indirect).", "Measured on C (phase not stated): band gap 5.47 eV (300 K)."], "ground_state": {"method": "r²SCAN+rVV10", "program": "dft", "energy_above_hull_meV_per_atom": 426, "magnetic_order": "none"}, "notes_on_the_results": {"notes": ["Without the coupling, neither edge is a threefold level that lies clear of the other bands, so no split-off energy is given.", "The remaining notes are on the crystal's structure and ground state.", "Another structure of this formula, a measured one (COD 1200018) in space group R-3m, lies 426 meV per atom below the crystal.", "At its size, the gap in r²SCAN+rVV10 is typically 20 to 40% too narrow, by our tests, and can be under half the real one."]}, "run_times": {"this_property": ["r²SCAN single point, 2 runs (60 atoms): 31 s (16 k-points) and 42 s (72 k-points) on 4 vCPUs (Intel Xeon).", "r²SCAN single point with band energies (60 atoms, 36 k-points, bands at 58 k-points): 3 s on one H100 GPU.", "r²SCAN single point with band energies (60 atoms, 36 k-points, bands at 16 k-points): 41 s on 4 vCPUs (Intel Xeon 6975P-C).", "r²SCAN+SOC single point with band energies (60 atoms, 3×3×3 k-mesh, with a search for the band edges over many further k-points): 24 s on 16 vCPUs (AMD EPYC).", "Together these used 14 vCPU-minutes and 3 s of an H100."]}}